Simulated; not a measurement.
{"series": "one dangling bond's passivants (at H195, a dangling bond on O, backed by two Hf) in a stack of amorphous HfO₂ on monolayer MoS₂, by the passivant", "what_changes": "the passivant", "about": "These values are gathered from the members' own records, and the series may have further members that aren't given here. A pair of members is compared in the methods that have both. The methods disagree on it if two put it in opposite orders, each by more than any stated margin, and it's otherwise too close to tell if one is within that margin. Signs are counted likewise. A percentage is null where the mean size is within the margin. Agreement between methods doesn't show that they're right.", "quantities": [{"quantity": "the energy that passivation takes up, in eV, with atoms exchanged with their elements and the Fermi level at mid-gap in monolayer MoS₂", "methods_and_checks": ["Plane-wave PAW DFT, with waves that fade out about a cutoff of 510 eV and end at 561, the one k-point (¼, ¼, ¼) and 0.01 eV of Gaussian smearing. The meta-GGA r²SCAN and the screened hybrid HSE06 each relaxed all the atoms, at a fixed lattice. In this stack r²SCAN has rVV10 and HSE06 has D3(BJ), and the others have no dispersion. In the model that corrects for periodic images, the sheet has its bulk crystal's permittivities over one layer's spacing, and a further 0.6 Å of vacuum, with smoothed edges, parts it from the insulator on each side. That width was fitted to the far atoms' potentials in 58 charged states of such stacks with glasses, and in five with h-BN. The learned potential PET-MAD proposed the forms. Each defect is in its lowest held charge, and a group such as OH is whole unless a note says otherwise. A layer's band edges are calculated apart, in the same functional on a k-mesh, and lined up by the potential at its inner atoms. They are the bulk material's, and lack a thin layer's confinement, though a monolayer's are those of the lone sheet. A crystal's have r²SCAN's shift from spin–orbit coupling, which nothing else has, and a glass's lie in the tails of its bands. Against 10 measured activation energies of H₂'s reaction with dangling bonds and of the H's loss, with zero-point terms, HSE06 was 0.35 eV off on average (16% of their size). That missed our marks, but beat predicting no change between like cases. The others' mean misses were: HISS 0.36 eV (17%), r²SCAN 0.39 eV (18%). At the Si and Ge of a channel, its barriers counted from H₂ in the gas were on average 0.33 eV too low (21%), and its energies to free an H atom 0.48 eV too high (18%). Some of the measured barriers count from H₂ dissolved in the oxide, which could move that first error by 0.1 eV (6%) either way. Those are all in Si, SiGe, SiC or SiO₂, and no other material's, passivant's or step's energy was checked. r²SCAN's anharmonic X–H stretches were on average 2.6% from 12 measured ones, some of them on free surfaces. That failed our check, as it did no better between like cases than predicting no change. Against 10 measured levels of dangling bonds at Si and SiC under SiO₂, HSE06 was 0.58 eV off on average (28% of the gap). That failed our check, as it did no better between like cases than predicting no change. On Si its +1/0 levels were on average 0.31 eV too low (28%), and its 0/−1 levels 0.13 eV too high (12%). On SiC those of a C adatom over a second-layer C, which may not be the measured centre, were 2.01 eV too high (62%). Against 46 measured levels of main-group defects in bulk crystals, placed in the middle of such stacks' channels, HSE06 gave a value for 43, and was 0.13 eV off on average (7% of the gap). That missed our marks, but beat predicting no change between like cases. Against 24 measured levels of transition metals placed likewise, HSE06 was 0.18 eV off on average (13% of the gap). That passed our check. Against 9 measured levels in insulators, which are less surely assigned, HSE06 gave a value for 7, and was 0.54 eV off on average (8% of the insulator's calculated gap), mostly too low. That missed our marks, but beat predicting no change between like cases. Against 36 measured valence offsets at insulators, HSE06 was 0.73 eV off on average (36% of their size), mostly too low. That missed our marks, but beat predicting no change between like cases. HSE06's isotropic hyperfine couplings were a median of 22% from 9 measured ones. That missed our marks, but beat predicting no change between like cases."], "members": [{"member": "Cl in place of the O", "note": "At mid-gap HSE06 has the charge −1 when bare, and 0 with the passivant. Bare: In HSE06's charge +1 every held start rebonded, so that the defect left the site at which it was made, or spread into the glass. A level to a charge that stayed includes that rearrangement, which needn't be undone when the carrier returns.", "HSE06": -0.37, "HISS": -0.14, "r²SCAN": 0.09}, {"member": "F in place of the O", "note": "At mid-gap HSE06 has the charge −1 when bare, and 0 with the passivant. Bare: In HSE06's charge +1 every held start rebonded, so that the defect left the site at which it was made, or spread into the glass. A level to a charge that stayed includes that rearrangement, which needn't be undone when the carrier returns.", "HSE06": -2.61, "HISS": -2.9, "r²SCAN": -2.41}, {"member": "H", "note": "At mid-gap HSE06 has the charge −1 when bare, and 0 with the passivant. Bare: In HSE06's charge +1 every held start rebonded, so that the defect left the site at which it was made, or spread into the glass. A level to a charge that stayed includes that rearrangement, which needn't be undone when the carrier returns.", "HSE06": -2.03, "HISS": -2.17, "r²SCAN": -1.7}], "agreement": {"margin": 0.05, "all methods": {"on_each_member's_sign": {"agree": 2, "disagree": 1}, "on_each_pair's_order": {"agree": 3, "disagree": 0}}, "HISS against HSE06": {"on_each_member's_sign": {"agree": 3, "disagree": 0}, "on_each_pair's_order": {"agree": 3, "disagree": 0}, "mean_difference": -0.0667, "mean_absolute_difference_as_percent_of_the_mean_size": 13.2, "mean_absolute_difference_in_changes_between_members_as_percent_of_their_mean_size": 23.2}, "r²SCAN against HSE06": {"on_each_member's_sign": {"agree": 2, "disagree": 1}, "on_each_pair's_order": {"agree": 3, "disagree": 0}, "mean_difference": 0.33, "mean_absolute_difference_as_percent_of_the_mean_size": 19.8, "mean_absolute_difference_in_changes_between_members_as_percent_of_their_mean_size": 11.6}}}]}